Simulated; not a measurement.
{"formula": "Sr2GaSbSe5", "space_group": "Cmc2_1", "property": "electric field gradients and quadrupole couplings", "method": {"name": "r²SCAN+rVV10", "program": "dft", "known_error": "In our tests on 74 crystals, 83 quadrupole couplings of various elements lay typically 10% from the measured ones, and within 25% four times in five, though small ones can be far off."}, "notes": ["The gradients are for atoms at rest. Vzz is the tensor's principal value of largest size. A coupling is the size of eQVzz/h, for the isotope's tabulated quadrupole moment Q (Stone, IAEA, INDC(NDS)-0833, 2021). A site's number counts its element's sites in the structure's order.", "Spin–orbit coupling is left out, which can move the gradients at and beside Sb. In our tests it moved some heavy elements' by next to nothing, and Bi's in Bi₂Se₃ by over half.", "The remaining notes are on the crystal's structure and ground state.", "Without spin–orbit coupling, a narrow gap in r²SCAN+rVV10 of a compound of Sb, Te, Hg or Tl can be too wide as well as too narrow."], "caution": "Some of these results are doubtful; see the notes after them.", "structure": {"cell": {"a": 4.092, "b": 18.335, "c": 12.836}, "sites": [["Sr", "4a", 0, 0.1137, 0], ["Sr", "4a", 0, 0.1254, 0.3597], ["Ga", "4a", 0, 0.4445, 0.2582], ["Sb", "4a", 0, 0.2075, 0.655], ["Se", "4a", 0, 0.0323, 0.6548], ["Se", "4a", 0, 0.2863, 0.0054], ["Se", "4a", 0, 0.3176, 0.3183], ["Se", "4a", 0, 0.3506, 0.6782], ["Se", "4a", 0, 0.4943, 0.9204]], "relaxed_in": "r²SCAN+rVV10", "starting_structure": "a calculated one from the Alexandria database"}, "values": {"sites": {"Sr1": {"Vzz_1e21_V_per_m2": -2.82, "asymmetry": 0.38, "isotope": "87Sr", "quadrupole_coupling_size_MHz": 20.8, "highest_NQR_line_MHz": 3.43}, "Sr2": {"Vzz_1e21_V_per_m2": 3.08, "asymmetry": 0.96, "isotope": "87Sr", "quadrupole_coupling_size_MHz": 22.7, "highest_NQR_line_MHz": 3.48}, "Ga": {"Vzz_1e21_V_per_m2": -3.33, "asymmetry": 0.46, "isotope": "69Ga", "quadrupole_coupling_size_MHz": 13.8, "highest_NQR_line_MHz": 7.12}, "Sb": {"Vzz_1e21_V_per_m2": -10.0, "asymmetry": 0.07, "Vzz_axis": "along b (towards a neighbouring Se)", "isotope": "121Sb", "quadrupole_coupling_size_MHz": 132, "highest_NQR_line_MHz": 39.5}, "Se1": {"Vzz_1e21_V_per_m2": 21.8, "asymmetry": 0.73}, "Se2": {"Vzz_1e21_V_per_m2": -21.3, "asymmetry": 0.22}, "Se3": {"Vzz_1e21_V_per_m2": 8.94, "asymmetry": 0.49}, "Se4": {"Vzz_1e21_V_per_m2": 25.5, "asymmetry": 0.24}, "Se5": {"Vzz_1e21_V_per_m2": 21.0, "asymmetry": 0.18}}}, "ground_state": {"method": "r²SCAN+rVV10", "program": "dft", "energy_above_hull_meV_per_atom": 9, "magnetic_order": "none"}, "notes_on_the_results": {"notes": ["Among the atoms of Sb, Vzz lies along 2 different directions.", "By Löwdin's projections, Sb's p orbital along the axis of Vzz holds 0.82 electrons, and the two across it 0.78 each on average. These counts move charge from anions to cations, so they compare only between sites with like neighbours, and to about 0.03 electron. In our tests an imbalance of under 0.2 electron followed the gradient poorly.", "Where the asymmetry is near 1, Vzz's sign and axis say little."]}, "run_times": {"this_property": ["r²SCAN+rVV10 single point with electric field gradients (18 atoms, 80 k-points): 25 s on 16 vCPUs (AMD EPYC).", "r²SCAN+rVV10 single point (18 atoms, 80 k-points): 29 s on 16 vCPUs (AMD EPYC).", "Together these used 14 vCPU-minutes."]}}